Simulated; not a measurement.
{"formula": "Rb2CeAg2Te4", "space_group": "C2/m", "property": "refractive index and optical absorption", "method": {"name": "r²SCAN+rVV10 by independent particles, moved to HSE06's gap, without excitons, local fields, phonons or spin–orbit coupling", "program": "dft", "known_error": "In our tests on 54 crystals with direct gaps over 1.2 eV, it missed the refractive index measured below the gap by 3% on average, while Abbe numbers were about a quarter too high, and absorption near the edge was often only half the measured."}, "notes": ["The onsets share the error of HSE06's gap. In our three tests on gaps that end in an empty f level, HSE06 without spin–orbit coupling lay 0 to 1.1 eV above the measured optical gap.", "The remaining notes are on the crystal's structure and ground state.", "r²SCAN leaves the 4f electron of trivalent Ce at the Fermi level, which can make an insulator a metal. A partly filled 4f shell has several states in r²SCAN, and a calculation can end in one that is up to 0.1 eV per atom above the lowest.", "The ground state's two gaps alone don't show whether spin–orbit coupling has inverted the bands.", "r²SCAN+rVV10 puts Cu's and Ag's filled d levels too high, so such a compound's gap is typically 0.6 to 1.1 eV too narrow, and can close."], "caution": "Some of these results are doubtful; see the notes after them.", "values": {"refractive_index_at_long_wavelengths": 2.81, "electronic_permittivity": 7.87, "refractive_index_at_589_nm": 2.81, "refractive_index_at_589_nm_by_polarisation": {"at 10° from a": 2.73, "along b": 3.02, "nearly perpendicular to the ab plane": 2.88}, "birefringence_at_long_wavelengths": 0.418, "birefringence_at_589_nm": 0.291, "abbe_number": null, "onset_of_direct_absorption_at_1_per_μm_eV": 1.05, "onset_above_band_gap_eV": 0.34, "onset_of_direct_absorption_at_10_per_μm_eV": 1.6, "direct_absorption_at_589_nm_per_μm": 27, "efficiency_of_an_ideal_solar_cell_0.5_μm_thick_by_direct_absorption_percent": 16.1}, "structure": {"cell": {"a": 16.332, "b": 4.52, "c": 8.595, "beta": 109.48}, "sites": [["Rb", "4i", 0.1341, 0, 0.5713], ["Ag", "4i", 0.317, 0, 0.0128], ["Ce", "2a", 0, 0, 0], ["Te", "4i", 0.1965, 0, 0.1944], ["Te", "4i", 0.487, 0, 0.2401]], "relaxed_in": "r²SCAN+rVV10", "starting_structure": "a calculated one from the Alexandria database"}, "ground_state": {"method": "r²SCAN+rVV10", "program": "dft", "energy_above_hull_meV_per_atom": 0, "magnetic_order": "none"}, "notes_on_the_results": {"notes": ["Every transition is moved up by 0.76 eV, which makes the least direct gap 1.01 eV, as in HSE06. The band gap in HSE06 is 0.71 eV, and without phonons nothing is absorbed between the two.", "The transition across r²SCAN+rVV10's least direct gap, at Γ, is forbidden or nearly so: its Kane energy 2|p|²/m is under 0.01 eV. The first transition at that point whose mean Kane energy is 1 eV or more lies 2.06 eV higher.", "Some polarisation reaches 1 per μm at 1.02 eV, and at 1.48 eV all of them do, a spread of 0.46 eV. The first polarisation lies along b and the last at 9° from c, 90° apart. In between, the strongest absorption falls back to 0.80 per μm, at 1.32 eV.", "Up to 8 eV, the mean ε₂, smoothed by 0.1 eV, has peaks of 6.7 at 2.1 eV, 6.9 at 3.8 eV and 8.5 at 5.8 eV.", "Light of 589 nm lies above the direct gap, so the index there is the real part of a complex one, which we haven't tested and which can change fast with the wavelength. The mean index doesn't rise from 656 nm to 486, where it is 3.31 and 2.37, so it has no Abbe number.", "Sunlight (AM1.5G) offers 60.0 mA/cm² above the band gap of 0.71 eV, of which a film 500 nm thick on a mirror, with no reflection at its front, absorbs 41.1 by direct transitions. With only the radiative loss of a perfect absorber with that gap, a film's efficiency would be 16.1%. With so indirect a gap a real film also absorbs with a phonon's help, as silicon does, and could be far more efficient. That is as uncertain as the absorption near the edge.", "The shift exceeds the gap that it corrects, so the strength of the absorption near the edge is uncertain. If p, d or f levels of Te form a band edge, spin–orbit coupling mixes them, which can brighten a weak or forbidden transition, though not one that parity forbids, and can shrink the spread between polarisations. r²SCAN+rVV10 misplaces the f levels of Ce, so the transitions from or to them are unreliable.", "Spin–orbit coupling, which is left out, narrows the least direct gap by 0.15 eV, and may move the onsets by as much.", "The remaining notes are on the crystal's structure and ground state.", "Its Ce comes out tetravalent, with no moment, which is doubtful in a compound without N, O, F or Cl: in our tests Ce was trivalent in all 30 such compounds that had a gap and a measured structure, though most of their formulas ask for that. So the real crystal, if it exists, may have moments on Ce, and then a narrower gap or none, whatever the method's usual error."]}, "run_times": {"this_property": ["HSE06 single point with band energies (9 atoms, 72 k-points, bands at 3 k-points): 4.2 min on 16 vCPUs (Intel Xeon).", "HSE06 single point (9 atoms, 72 k-points): 2.1 min on 16 vCPUs (AMD EPYC).", "r²SCAN+rVV10 single point with independent-particle optics (9 atoms, 108 k-points, 130 bands, k·p interpolation between the k-points): 3.6 min on 4 vCPUs (Intel Xeon).", "r²SCAN+rVV10 single point with independent-particle optics (9 atoms, 108 k-points, 1 k-point for the optics, 25 empty bands): 2.5 min on 4 vCPUs (Intel Xeon).", "Together these used 2.1 vCPU-hours."]}}